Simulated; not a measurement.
{"reaction": "SiH3(NsBu2) → SiH(NsBu2) + H2", "what": "Reductive elimination of H–H from (di-sec-butylamino)silane (DSBAS), in the gas", "ligands": {"NsBu2": "di-sec-butylamido"}, "about": "Each species is calculated as one uncharged molecule in vacuum, in its lowest form found, whatever its form in a real solid, liquid or vapour. Molecules are chosen to fill series, and some have never been made.", "series": ["Reductive elimination of H–H from SiH3Z, in the gas"], "method": {"program": "The DFT code, in Gaussian basis sets, with all electrons and scalar relativity (X2C).", "structures": "Shapes, conformers and spins were searched with the learned potential OrbMol-v2. The lowest few of each spin were then relaxed in PBE0-D3(BJ), which also gave the harmonic vibrations. That used x2c-TZVPPall on C and H, and the energies' basis on other atoms.", "energies": "Single points on those structures, each with a search for lower electronic states, in x2c-TZVPPall (quadruple zeta from K on) with added diffuse functions, and with no counterpoise correction. Open shells are unrestricted, and so is a singlet where that lowers it. Each species has the spin that is lowest in ωB97M-V, which is the main method. ωB97M(2) is a double hybrid.", "CCSD(T)": "On restricted Hartree–Fock orbitals, in x2c-TZVPPall, plus MP2's change on going to x2c-QZVPPall with added diffuse functions. Hf to Hg instead have cc-pwCVTZ-PP and cc-pwCVQZ-PP, with core potentials. The valence is correlated, with any shells just under it, and the rest is frozen. It isn't extrapolated to a complete basis.", "thermal_terms": "An ideal gas at 1 bar, of rigid rotors with PBE0-D3(BJ)'s unscaled harmonic vibrations. The entropy of modes under about 100 cm⁻¹ is damped by Grimme's formula. Only one conformer counts, so entropies and free energies of floppy molecules are rough. All the methods share these terms, and the spin–orbit shift.", "charges_and_bond_orders": "Intrinsic charges and spin populations come from the DFT code's own form of intrinsic atomic orbitals, and bond orders are Wiberg–Mayer indices in similar orbitals.", "spin_orbit_coupling": "Only degenerate radicals' first-order lowering is counted, from their PBE0 orbitals, or for a free atom from the DFT code's built-in PBE atom."}, "check_against_measurements": "On 16 measured enthalpies of reductive elimination (of H2, CH4, SiH4 or a halogen, mostly from groups 13 and 14), ωB97M-V is off by a mean of 11 kJ/mol (3.7%), and passes the marks that were set beforehand. Its changes between like molecules are 14% off, and 16 of the 16 clear ones have the right sign. The other methods' mean errors are PBE0-D3(BJ) 2.6% on 17, r²SCAN-D4 5.1% on 17, ωB97M(2) 2.3%, CCSD(T) 2.1% on 17. Cases that the two ωB97M functionals were probably fitted to don't count for those.", "check_of_the_search": "Of 139 random reactions that were searched again, with 2.5 times the effort and other random starts, 0 of 263 species and 2 of 32 saddles came out over 4 kJ/mol lower. The largest fall in a barrier was 41 kJ/mol (13%). The reaction enthalpies moved by a mean of 0.1 kJ/mol (0.04%). That leaves out 1 whose repeat hadn't ended.", "products_less_reactants": {"enthalpy_at_298_K_kJ_per_mol": {"ωB97M-V": 145.7, "PBE0-D3(BJ)": 154.5, "r²SCAN-D4": 155.0, "ωB97M(2)": 145.6, "CCSD(T)": 143.8}, "agreement": "The 5 values agree on its sign. They span 11 kJ/mol, or 8% of ωB97M-V's.", "its_parts_kJ_per_mol": {"ωB97M-V electronic energy": 157.3, "spin–orbit shift": 0.0, "PBE0-D3(BJ) zero-point energy": -17.5, "heating to 298 K": 6.0}, "PBE0-D3(BJ)_entropy_at_298_K_J_per_mol_K": 111, "ωB97M-V_Gibbs_energy_at_1_bar_kJ_per_mol": {"298 K": 113, "500 K": 88, "700 K": 64}, "D3(BJ)_dispersion's_part_of_PBE0's_value_kJ_per_mol": 1.4}, "barrier": {"path": "One step, in the reactant's spin, in which a hydrogen moves from the centre to the ligand, which leaves. No other mechanism was searched, and one may be faster.", "search": "It's the lowest found in 48 tries with the learned potential OrbMol-v2, refined in PBE0-D3(BJ). Only the potential's own saddle, which lies close by, was followed downhill to both sides.", "check_against_measurements": "A check on 9 measured activation energies (of β-hydride elimination from alkyls of B, Al and Ga, and of the decay of SiH4, Si2H6 and GeH4) missed its marks, as only 5 gave a saddle in PBE0. With ωB97M-V added for such saddles, 9 of the same cases give one, and ωB97M-V is off by a mean of 10 kJ/mol (6.3%), and most on Si2H6, whose saddle lies under its products. Its changes between like molecules are 83% off, and too few are clear for a verdict.", "from_the_separate_reactants_to_the_saddle_without_tunnelling": {"enthalpy_at_298_K_kJ_per_mol": {"ωB97M-V": 246.4, "PBE0-D3(BJ)": 234.6, "r²SCAN-D4": 229.9, "ωB97M(2)": 255.0, "CCSD(T)": 250.3}, "agreement": "The 5 values agree on its sign. They span 25 kJ/mol, or 10% of ωB97M-V's.", "its_parts_kJ_per_mol": {"ωB97M-V electronic energy": 257.7, "spin–orbit shift": 0.0, "PBE0-D3(BJ) zero-point energy": -10.5, "heating to 298 K": -0.8}, "PBE0-D3(BJ)_entropy_at_298_K_J_per_mol_K": -7, "ωB97M-V_Gibbs_energy_at_1_bar_kJ_per_mol": {"298 K": 249, "500 K": 249, "700 K": 250}, "D3(BJ)_dispersion's_part_of_PBE0's_value_kJ_per_mol": -1.9}, "saddle_in_PBE0-D3(BJ)": {"imaginary_wavenumber_cm⁻¹": 1177, "breaking": [{"bond": "Si–H", "length_Å": 1.682, "order": 0.72}, {"bond": "Si–H", "length_Å": 1.531, "order": 0.67}], "forming": [{"bond": "H–H", "length_Å": 1.128, "order": 0.24}], "moving_hydrogen's_intrinsic_charge_e": 0.01, "centre's_intrinsic_charge_e": 0.35, "atoms_Å": "Si 0.000 0.000 0.000; H 1.127 0.929 -0.460; H -0.200 0.302 1.439; H 1.575 0.403 0.432; C -0.548 -2.647 2.428; C 0.867 -2.451 1.919; C 1.012 -2.616 0.412; C 2.473 -2.570 -0.007; N 0.219 -1.662 -0.370; C -0.425 -2.250 -1.551; C -1.833 -2.727 -1.226; C -0.422 -1.332 -2.766; C 0.965 -0.994 -3.277; H -1.236 -1.926 1.983; H -0.598 -2.529 3.511; H -0.918 -3.646 2.184; H 1.532 -3.179 2.391; H 1.243 -1.466 2.210; H 0.615 -3.610 0.170; H 2.898 -1.590 0.226; H 2.576 -2.736 -1.081; H 3.061 -3.327 0.517; H 0.181 -3.125 -1.823; H -1.828 -3.389 -0.358; H -2.472 -1.872 -0.991; H -2.278 -3.265 -2.067; H -0.997 -1.826 -3.556; H -0.969 -0.413 -2.525; H 1.509 -1.898 -3.560; H 1.554 -0.481 -2.515; H 0.916 -0.345 -4.153"}}, "rates": {"method": "Transition-state theory for this one path, with no tunnelling or recrossing. It's capped where the step or its reverse would outrun the collisions of hard spheres 5 Å across. It's the forward rate alone, in the high-pressure limit, so a small molecule at a reactor's pressure can be far slower, and a surface far faster. The rates aren't checked against measurements, and an error of 10 kJ/mol changes one 8-fold at 300 °C. The methods share their entropies, whose error can be tenfold too, and isn't in the spread.", "200 °C": {"log10_of_the_rate_per_s": {"ωB97M-V": -14.5, "PBE0-D3(BJ)": -13.2, "r²SCAN-D4": -12.7, "ωB97M(2)": -15.5, "CCSD(T)": -14.9}, "spread_across_methods_in_powers_of_ten": 2.8, "in_ωB97M-V": {"set_by": "the saddle", "ΔH_kJ_per_mol": 246, "log10_of_the_prefactor_of_exp(−ΔH/RT)_per_s": 12.7}}, "300 °C": {"log10_of_the_rate_per_s": {"ωB97M-V": -9.6, "PBE0-D3(BJ)": -8.6, "r²SCAN-D4": -8.1, "ωB97M(2)": -10.4, "CCSD(T)": -10.0}, "spread_across_methods_in_powers_of_ten": 2.3, "in_ωB97M-V": {"set_by": "the saddle", "ΔH_kJ_per_mol": 246, "log10_of_the_prefactor_of_exp(−ΔH/RT)_per_s": 12.8}}, "400 °C": {"log10_of_the_rate_per_s": {"ωB97M-V": -6.2, "PBE0-D3(BJ)": -5.3, "r²SCAN-D4": -4.9, "ωB97M(2)": -6.9, "CCSD(T)": -6.5}, "spread_across_methods_in_powers_of_ten": 1.9, "in_ωB97M-V": {"set_by": "the saddle", "ΔH_kJ_per_mol": 245, "log10_of_the_prefactor_of_exp(−ΔH/RT)_per_s": 12.8}}}, "species": [{"species": "SiH3(NsBu2)", "name": "(di-sec-butylamino)silane (DSBAS)", "formula": "C8H21NSi", "spin": "singlet", "starts_relaxed": {"by the learned potential": 32, "by DFT, until clearly higher": 2}, "in_PBE0-D3(BJ)": {"bonds_to_the_centre": [{"ligand": "H", "count": 2, "distances_Å": {"Si–H": 1.486}, "bond_order": 0.94, "relaxed_force_constant_N_per_m": 278, "ligand's_intrinsic_charge_e": -0.13}, {"ligand": "H", "count": 1, "distances_Å": {"Si–H": 1.496}, "bond_order": 0.89, "relaxed_force_constant_N_per_m": 265, "ligand's_intrinsic_charge_e": -0.17}, {"ligand": "NsBu2", "count": 1, "distances_Å": {"Si–N": 1.716}, "bond_order": 0.9, "relaxed_force_constant_N_per_m": 427, "ligand's_intrinsic_charge_e": -0.32}], "angles_degrees": {"H–Si–H": [107, 110], "H–Si–N": [108, 110, 115]}, "centre's_charge_e": {"intrinsic": 0.76, "Bader": 2.83}, "dipole_moment_D": 1.3, "highest_filled_level_eV": -6.19, "orbital_gap_eV": 5.99, "zero_point_energy_kJ_per_mol": 728.0, "entropy_at_298_K_J_per_mol_K": 487, "strongest_harmonic_infrared_bands_[cm⁻¹,km/mol]": [[971, 213], [1218, 132], [2151, 168], [2213, 204], [3117, 130]], "atoms_Å": "Si 0.000 0.000 0.000; H -1.034 0.853 -0.642; H 0.290 0.497 1.370; H 1.255 0.167 -0.796; C -0.553 -3.335 3.502; C -0.824 -2.279 2.444; C -0.166 -2.561 1.093; C 1.353 -2.630 1.188; N -0.607 -1.604 0.080; C -1.311 -2.136 -1.085; C -0.472 -3.127 -1.884; C -2.675 -2.719 -0.719; C -3.645 -1.681 -0.187; H -0.826 -4.331 3.143; H -1.133 -3.140 4.405; H 0.499 -3.365 3.792; H -0.494 -1.298 2.801; H -1.900 -2.197 2.276; H -0.516 -3.548 0.773; H 1.764 -1.683 1.550; H 1.788 -2.835 0.209; H 1.678 -3.413 1.875; H -1.504 -1.276 -1.740; H 0.484 -2.684 -2.168; H -0.267 -4.035 -1.311; H -0.995 -3.427 -2.794; H -3.094 -3.197 -1.610; H -2.539 -3.521 0.014; H -3.864 -0.926 -0.946; H -3.228 -1.164 0.678; H -4.591 -2.135 0.113"}}, {"species": "SiH(NsBu2)", "name": "(di-sec-butylamido)hydridosilicon", "formula": "C8H19NSi", "spin": "singlet", "spins_tried": ["singlet", "triplet"], "starts_relaxed": {"by the learned potential": 46, "by DFT, until clearly higher": 6}, "in_PBE0-D3(BJ)": {"bonds_to_the_centre": [{"ligand": "H", "count": 1, "distances_Å": {"Si–H": 1.533}, "bond_order": 0.94, "relaxed_force_constant_N_per_m": 224, "ligand's_intrinsic_charge_e": -0.16}, {"ligand": "NsBu2", "count": 1, "distances_Å": {"Si–N": 1.712}, "bond_order": 1.26, "relaxed_force_constant_N_per_m": 439, "ligand's_intrinsic_charge_e": -0.16}], "angles_degrees": {"H–Si–N": [96]}, "centre's_charge_e": {"intrinsic": 0.33, "Bader": 1.4}, "dipole_moment_D": 2.39, "highest_filled_level_eV": -6.11, "orbital_gap_eV": 4.7, "zero_point_energy_kJ_per_mol": 684.1, "entropy_at_298_K_J_per_mol_K": 468, "strongest_harmonic_infrared_bands_[cm⁻¹,km/mol]": [[1210, 74], [1985, 300], [3053, 99], [3120, 81], [3131, 112]], "atoms_Å": "Si 0.000 0.000 0.000; H -0.570 -0.919 1.086; C 1.865 -0.319 4.495; C 1.587 -0.290 3.003; C 0.905 0.991 2.528; C -0.468 1.196 3.152; N 0.837 1.052 1.060; C 1.574 2.161 0.443; C 1.044 3.518 0.884; C 3.086 2.049 0.640; C 3.703 0.849 -0.053; H 0.946 -0.334 5.083; H 2.445 0.555 4.807; H 2.439 -1.207 4.765; H 2.528 -0.392 2.456; H 0.966 -1.143 2.717; H 1.538 1.822 2.853; H -1.129 0.366 2.895; H -0.918 2.119 2.786; H -0.400 1.259 4.238; H 1.383 2.069 -0.633; H 1.543 4.313 0.327; H 1.221 3.703 1.946; H -0.028 3.589 0.699; H 3.538 2.967 0.253; H 3.317 2.031 1.710; H 4.781 0.811 0.110; H 3.527 0.888 -1.130; H 3.276 -0.087 0.312"}}, {"species": "H2", "name": "hydrogen", "formula": "H2", "smiles": "[H][H]", "spin": "singlet"}], "run_times": ["search over shapes, conformers and spins, with the learned potential OrbMol-v2, 3 runs (2 to 31 atoms): 10 to 157 s each on 4 vCPUs (AMD EPYC).", "PBE0-D3(BJ) relaxations and vibrations, in the DFT code, 2 runs (29 to 31 atoms): 123 to 187 s each on 16 vCPUs (AMD EPYC).", "single points in four functionals, with PBE0's charges and bond orders, in the DFT code, 3 runs (29 to 31 atoms): 116 to 202 s each on 16 vCPUs (AMD EPYC).", "PBE0-D3(BJ) relaxations and vibrations, in the DFT code (2 atoms): 3 s on 4 vCPUs (AMD EPYC).", "single points in four functionals, with PBE0's charges and bond orders, in the DFT code (2 atoms): 10 s on 4 vCPUs (AMD EPYC).", "CCSD(T) in a triple-zeta basis, and MP2 in a quadruple-zeta one, in the DFT code, 3 runs (29 to 31 atoms): 29 to 35 s each on one H200.", "CCSD(T) in a triple-zeta basis, and MP2 in a quadruple-zeta one, in the DFT code (2 atoms): 3 s on 4 vCPUs (AMD EPYC).", "search for the saddle point, with the learned potential OrbMol-v2 (31 atoms): 1,251 s on 4 vCPUs (AMD EPYC).", "PBE0-D3(BJ) saddle search and vibrations, in the DFT code (31 atoms): 132 s on 16 vCPUs (AMD EPYC)."]}